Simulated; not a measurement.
{"formula": "C15H8Cl5NO", "space_group": "P-1", "property": "relaxed structure and formation energy", "method": {"name": "r²SCAN+rVV10", "program": "dft", "known_error": "On molecular and organic crystals with hydrogen in our tests, none with a Hubbard U, it put 14 formation energies 0.1 eV per atom below their measured enthalpies, and made volumes 5% too small, on average. Its competing phases and elements may have used any of our builds. Put on one zero, their energies agreed within 0.13 meV per atom in nine of ten, but about one magnetic run in fifty ended in another state."}, "notes": ["The hull is built from a list of measured and predicted phases of these elements, in the same method. Most of those were relaxed by a learned potential and then loosely by DFT, which in a few left the potential's cell as it was.", "The formation energy leaves out zero-point energy, which matters with so much hydrogen.", "The cohesive energy is relative to free atoms, and not to free molecules.", "An organic compound can lie far above the hull and still keep, since its bonds change only over high barriers.", "The groups are judged by their atoms' distances, and leave out bonds to metals.", "A label such as C1 counts that element's sites, in the structure's order.", "The formation energy is relative to graphite, H₂ molecules, O₂ molecules, N₂ molecules and Cl₂ molecules.", "Our list of phases has no other structure of this formula, so none was compared.", "In a crystal of molecules, the gap in r²SCAN+rVV10 was typically 35 to 45% narrower than by G₀W₀ in our tests."], "values": {"formation_energy_eV_per_atom": -0.062, "energy_above_hull_meV_per_atom": 319, "cohesive_energy_eV_per_atom": 5.01, "band_gap_eV": 3.03, "gap_is_direct": false, "least_direct_gap_eV": 3.05, "density_g_per_cm3": 1.75, "volume_Å3_per_atom": 12.49, "magnetic_order": "none", "covalent_groups_of_non_metals_per_formula_unit": {"C15H8Cl5NO": 1}, "dimensions_of_bonding": 0, "is_polar": false, "nearest_neighbours_Å": {"C–H": 1.08, "C–N": 1.15, "C–O": 1.36, "C–C": 1.39, "C–Cl": 1.71}, "neighbours": {"C1": "1 H at 1.10 Å and 3 C (1 at 1.46, 1 at 1.52 and 1 at 1.53 Å)", "C2, C10, C12 and C15": "1 H at 1.08 to 1.09 Å and 2 C at 1.39 to 1.40 Å (C–C–C 119 to 121°)", "C3": "1 O at 1.36 Å and 2 C at 1.39 and 1.40 Å", "C4 and C5": "3 C at 1.39 to 1.53 Å", "C6, C7, C9, C13 and C14": "2 C at 1.40 Å (120 to 122° apart) and 1 Cl at 1.71 to 1.72 Å", "C8": "1 N at 1.15 Å and 1 C at 1.46 Å (N–C–C 178°)", "C11": "3 H at 1.09 Å and 1 O at 1.43 Å", "H1, H2, H3, H4, H5, H6, H7 and H8": "1 C at 1.08 to 1.10 Å", "O": "2 C at 1.36 and 1.43 Å (117° apart)", "N": "1 C at 1.15 Å", "Cl1, Cl2, Cl3, Cl4 and Cl5": "1 C at 1.71 to 1.72 Å"}, "lowest_mixture_of_other_formulas": [{"formula": "C", "share_of_atoms": 0.483}, {"formula": "NH4(HCl)3Cl", "space_group": "R3c", "share_of_atoms": 0.4, "formation_energy_eV_per_atom": -0.674, "structure_is_by_analogy": true}, {"formula": "HCl", "space_group": "Cmc2_1", "share_of_atoms": 0.067, "formation_energy_eV_per_atom": -0.632, "structure_is_from": "the Materials Project"}, {"formula": "CO2", "space_group": "Pa-3", "share_of_atoms": 0.05, "formation_energy_eV_per_atom": -1.384, "structure_is_from": "the Materials Project"}], "energy_above_that_mixture_meV_per_atom": 319}, "structure": {"cell": {"a": 7.607, "b": 8.729, "c": 12.52, "alpha": 101.28, "beta": 99.17, "gamma": 108.8}, "sites": [["C", "2i", 0.0246, 0.3906, 0.2823], ["C", "2i", 0.0386, 0.2761, 0.4538], ["C", "2i", 0.0461, 0.7837, 0.4644], ["C", "2i", 0.0643, 0.6767, 0.6273], ["C", "2i", 0.0904, 0.7034, 0.8373], ["C", "2i", 0.1256, 0.8736, 0.8799], ["C", "2i", 0.1642, 0.6212, 0.9079], ["C", "2i", 0.223, 0.4036, 0.2951], ["C", "2i", 0.2355, 0.9617, 0.9885], ["C", "2i", 0.2329, 0.7938, 0.4629], ["C", "2i", 0.2412, 0.1926, 0.6228], ["C", "2i", 0.2494, 0.685, 0.6262], ["C", "2i", 0.2679, 0.7056, 0.0183], ["C", "2i", 0.3044, 0.8765, 0.0584], ["C", "2i", 0.3323, 0.7434, 0.5434], ["H", "2i", 0.0304, 0.52, 0.295], ["H", "2i", 0.1828, 0.2841, 0.4519], ["H", "2i", 0.2603, 0.1195, 0.547], ["H", "2i", 0.2965, 0.8403, 0.3983], ["H", "2i", 0.2888, 0.15, 0.6942], ["H", "2i", 0.3234, 0.3259, 0.6367], ["H", "2i", 0.3292, 0.6455, 0.6878], ["H", "2i", 0.4759, 0.7477, 0.5419], ["O", "2i", 0.0432, 0.1636, 0.6156], ["N", "2i", 0.3814, 0.4181, 0.3062], ["Cl", "2i", 0.0317, 0.9777, 0.7979], ["Cl", "2i", 0.1298, 0.4125, 0.8595], ["Cl", "2i", 0.287, 0.1726, 0.0349], ["Cl", "2i", 0.3512, 0.6019, 0.1049], ["Cl", "2i", 0.4355, 0.9831, 0.1923]], "relaxed_in": "r²SCAN+rVV10", "before_relaxation": {"source": "a measured one from the Crystallography Open Database", "space_group": "P-1", "cell": {"a": 7.681, "b": 8.78, "c": 12.761, "alpha": 100.24, "beta": 99.65, "gamma": 108.39}, "sites": [["C", "2i", 0.0191, 0.3899, 0.2793], ["C", "2i", 0.0335, 0.2796, 0.451], ["C", "2i", 0.0452, 0.7738, 0.468], ["C", "2i", 0.069, 0.6778, 0.6321], ["C", "2i", 0.095, 0.7027, 0.8381], ["C", "2i", 0.13, 0.8685, 0.879], ["C", "2i", 0.1657, 0.6221, 0.9072], ["C", "2i", 0.2153, 0.3995, 0.2922], ["C", "2i", 0.2306, 0.9545, 0.9842], ["C", "2i", 0.2318, 0.7911, 0.4681], ["C", "2i", 0.2381, 0.2031, 0.6211], ["C", "2i", 0.2538, 0.693, 0.6321], ["C", "2i", 0.2661, 0.7029, 0.0144], ["C", "2i", 0.3004, 0.8681, 0.0526], ["C", "2i", 0.3324, 0.7487, 0.552], ["H", "2i", 0.0214, 0.5038, 0.2891], ["H", "2i", 0.1573, 0.2877, 0.4514], ["H", "2i", 0.2484, 0.1391, 0.5547], ["H", "2i", 0.2871, 0.8297, 0.4139], ["H", "2i", 0.2878, 0.1675, 0.6826], ["H", "2i", 0.3086, 0.3182, 0.6295], ["H", "2i", 0.3244, 0.665, 0.6871], ["H", "2i", 0.457, 0.7586, 0.5534], ["O", "2i", 0.0459, 0.1807, 0.616], ["N", "2i", 0.3673, 0.4095, 0.3016], ["Cl", "2i", 0.0383, 0.9755, 0.7965], ["Cl", "2i", 0.1317, 0.4144, 0.8622], ["Cl", "2i", 0.2778, 0.1601, 0.0301], ["Cl", "2i", 0.3504, 0.596, 0.0992], ["Cl", "2i", 0.4258, 0.9697, 0.1845]]}}, "measured": ["Measured at 230 K: a = 7.681 Å, b = 8.780 Å, c = 12.761 Å, α = 100.24°, β = 99.65° and γ = 108.39° (Zhang et al., Acta Crystallographica C, 1995; COD 2003773). The relaxed volume is 4.0% smaller. In the measured cell, the relaxed fractional coordinates put every atom but H within 0.15 Å of its measured place, and every H within 0.25 Å. A measured place of H is often rough, above all where it was found with X-rays, which hardly see H and put it too near the atom that it is bonded to. One C atom's nearest N in the measured crystal lies at 1.13 Å, and in the relaxed one those two lie 1.15 Å apart. Either the calculation or the measurement may be at fault, since published coordinates are often much less sure than the cell."], "notes_on_the_results": {"notes": ["DFT reaches this structure both by itself and after a learned potential has taken the relaxation's first steps. No distortion of lower symmetry was looked for, except any that an order of spins or orbitals brings, so the crystal may be unstable against one.", "The strongest bonds, judged by their lengths, form separate C₁₅H₈ONCl₅ groups, and the shortest contact between those is H–N at 2.43 Å. Between atoms other than H it is O–Cl at 3.04 Å.", "No moments survive from a start with parallel spins.", "The band gap is indirect, from Γ to the zone-boundary point k = (0.5, 0, 0). The least direct gap lies at the zone-boundary point k = (0.5, 0, −0.5). Here k is in the reciprocal axes of the conventional cell."]}, "run_times": {"relaxation_and_ground_state": ["The learned potential PET-MAD, first guess at the structure, which DFT may not use (60 atoms): 40 s on 4 vCPUs (AMD EPYC).", "r²SCAN+rVV10 single point, 2 runs (60 atoms, 18 k-points, spin-polarised): 18 to 19 s each on 16 vCPUs (AMD EPYC).", "r²SCAN+rVV10 relaxation, 3 runs (60 atoms): from 23 s (60 k-points, 2 steps) to 36 s (18 k-points, 13 steps) on 16 vCPUs (AMD EPYC), summing to 86 s.", "r²SCAN+rVV10 single point with band energies, 2 runs (60 atoms, 18 k-points): 25 s (bands at 36 k-points) and 38 s (bands at 95 k-points) on 16 vCPUs (AMD EPYC).", "Together these used 52 vCPU-minutes."]}}